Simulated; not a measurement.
{"formula": "BaHfCl6", "space_group": "C2/c", "property": "spin–orbit splittings at the band edges", "method": {"name": "r²SCAN with spin–orbit coupling", "program": "dft", "known_error": "In our tests on 11 semiconductors with no atom heavier than tellurium, r²SCAN's split-off energies were typically 5% under the measured ones (in Carrier and Wei, arXiv:cond-mat/0403409), while its gaps are usually too narrow, and its spin splittings have had only one test against measurement (Sakano et al., arXiv:1205.3005)."}, "notes": ["The bands, and so the gap, were made self-consistent with spin–orbit coupling, with no atom moved.", "The crystal has an inversion, which with time reversal keeps every level twofold, so no band's spins are split.", "Coordinates of k are in the reciprocal axes of the conventional cell.", "The remaining notes are on the crystal's structure and ground state.", "The gap of a halide in r²SCAN+rVV10 is typically 25 to 35% too narrow, by our tests."], "structure": {"cell": {"a": 9.969, "b": 8.488, "c": 10.71, "beta": 92.08}, "sites": [["Ba", "4e", 0, 0.5247, 0.25], ["Hf", "4c", 0.25, 0.25, 0], ["Cl", "8f", 0.028, 0.1754, 0.9199], ["Cl", "8f", 0.1836, 0.2149, 0.2176], ["Cl", "8f", 0.18, 0.4723, 0.5015]], "relaxed_in": "r²SCAN+rVV10", "starting_structure": "a guess, made by putting other elements into another crystal's structure, and relaxing or resizing it with learned potentials"}, "values": {"r²SCAN_gap_without_the_coupling_eV": 4.31, "r²SCAN_gap_with_the_coupling_eV": 4.28, "valence_top_at": "near k = (0, 0.25, 0)", "conduction_bottom_at": "near k = (0.92, 0, 0)", "valence_spin_splitting_meV": 0, "valence_spin_splitting_coefficient_α_eV_Å": 0, "conduction_spin_splitting_meV": 0, "conduction_spin_splitting_coefficient_α_eV_Å": 0}, "ground_state": {"method": "r²SCAN+rVV10", "program": "dft", "energy_above_hull_meV_per_atom": 0, "magnetic_order": "none"}, "notes_on_the_results": {"notes": ["Without the coupling, neither edge is a threefold level that lies clear of the other bands, so no split-off energy is given."]}, "run_times": {"this_property": ["r²SCAN single point (16 atoms, 24 k-points): 15 s on 4 vCPUs (Intel Xeon).", "r²SCAN single point (16 atoms, 96 k-points): 6 s on 16 vCPUs (AMD EPYC).", "r²SCAN single point with band energies, 2 runs (16 atoms, 24 k-points): 9 s (bands at 42 k-points) and 15 s (bands at 25 k-points) on 16 vCPUs.", "r²SCAN+SOC single point with band energies (16 atoms, 24 k-points, with a search for the band edges over many further k-points): 20 s on 16 vCPUs (AMD EPYC).", "Together these used 14 vCPU-minutes."]}}